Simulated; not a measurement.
{"formula": "CuSbS3", "space_group": "R-3", "property": "point defect", "of": {"defect": "S vacancy"}, "method": {"name": "r²SCAN+rVV10 supercell at one k-point, searched from several starting structures in PBEsol, corrected for its size, and set against HSE06's band edges", "program": "VASP 6.6.1, with our DFT code for the band edges and the permittivity, and pydefect 0.10.1 for the correction", "known_error": "Seven anion vacancies' levels were 0.6 eV from measured ones on average; formation energies were 0.5 eV off for Schottky and Frenkel pairs, nearly all in halides, and a like calculation of neutral oxygen vacancies was 0.8 eV off."}, "notes": ["The remaining notes are on the crystal's structure and ground state.", "r²SCAN+rVV10 puts Cu's and Ag's filled d levels too high, so such a compound's gap is typically 0.6 to 1.1 eV too narrow, and can close."], "caution": "Some of these results are doubtful; see the notes after them.", "structure": {"cell": {"a": 6.282, "c": 18.16}, "sites": [["Cu", "6c", 0, 0, 0.0752], ["Sb", "6c", 0, 0, 0.3345], ["S", "18f", 0.0033, 0.3522, 0.9168]], "relaxed_in": "r²SCAN+rVV10", "starting_structure": "a calculated one from the Alexandria database"}, "values": {"host_band_gap_eV": 0.87, "stable_charges": [2, 1, 0], "transition_levels": [{"charges": "+2/+1", "above_valence_band_eV": 0.45, "below_conduction_band_eV": 0.42}, {"charges": "+1/0", "above_valence_band_eV": 0.54, "below_conduction_band_eV": 0.33}], "formation_energy_with_fermi_level_at_valence_band_top_eV": {"+2": 0.61, "+1": 1.06, "0": 1.6, "-1": 2.61, "-2": 3.87}, "formation_energy_with_fermi_level_in_mid_gap_eV": 1.48, "growth_for_these_energies": {"favours_the_defect": "most", "chemical_potentials_from_elements_at_0_K_eV": {"S": -0.03}, "in_equilibrium_with": ["the phases into which the crystal would decompose, in its place", "solid CuS₂ from the Materials Project", "solid Sb₂S₃ from the Materials Project", "solid Cu₉Sb₄S₁₂ (structure by analogy)"]}, "unpaired_electrons": {"+2": 0, "+1": 1, "0": null}, "capture_of_a_carrier": {"charge_before": 1, "captures": "hole", "zero_phonon_line_eV": 0.45, "relaxation_energy_eV": 0.16, "mean_phonon_energy_meV": 20, "huang_rhys_factor": 8.2, "classical_barrier_to_nonradiative_capture_eV": 0.13, "emission_peak_if_radiative_eV": 0.29, "emission_width_at_300_K_eV": 0.22}}, "ground_state": {"method": "r²SCAN+rVV10", "program": "our DFT code", "energy_above_hull_meV_per_atom": 38, "magnetic_order": "none"}, "notes_on_the_results": {"notes": ["Charges from +2 to −2 were calculated, in a supercell of 60 atoms whose images lie 11.3 Å apart. There, at one mean-value k-point, away from Γ, VASP relaxed 14 defect structures with PBEsol, and then, with r²SCAN+rVV10, the best at each charge that the defect held. A relaxation stops, often at its first step in the second functional, once it is predicted to gain under 4 meV more in the first or 8 meV in the second, and that gain is counted. One that runs out of steps may have up to 50 meV left. The size correction (after Kumagai and Oba) uses a static permittivity of 7.3 to 18.4 by axis, from our DFT code's perturbation theory with r²SCAN. That functional gives this crystal a direct gap of only 0.34 eV, so the permittivity is a rough one, from a coarse k-mesh that avoids the points of high symmetry.", "Aligned by the mean electrostatic potential, HSE06's valence-band top lies 0.46 eV below r²SCAN+rVV10's, and its conduction-band bottom 0.11 eV above r²SCAN+rVV10's, whose gap is 0.30 eV with the supercell's settings. These values leave out spin–orbit coupling, which narrows the ground state's gap by 0.02 eV. Unless it is said below, a deep level stays put while those edges move, so its depth changes by that edge's shift.", "No negative state was found to be stable in the gap (though the crossing (0/−1) lies only 0.14 eV inside the conduction band).", "At a charge of +2, its nearest Cu (at first 2.21 Å away) moves about 0.6 Å outwards, and its 2 nearest Sb (at first 2.54 Å away) move about 0.3 Å outwards. At a charge of +1, with one unpaired electron and 44% of the atoms' spin on three S and one Sb, its nearest Cu (at first 2.21 Å away) moves about 0.55 Å outwards, and its 2 nearest Sb (at first 2.54 Å away) move about 0.15 Å outwards. At a charge of 0, its nearest Cu (at first 2.21 Å away) moves about 0.5 Å outwards, and its 2 nearest Sb (at first 2.54 Å away) move about 0.05 Å inwards.", "These energies put the crystal 38 meV per atom above its competing phases of other formulas, so it is taken as level with them, which narrows the chemical potentials' range or fixes them.", "At a charge of +1 the defect can capture a hole from the valence-band top, which frees 0.45 eV. The atoms then move, by 2.5 amu^½ Å in mass-weighted distance, and give 0.16 eV to phonons, so the emission peaks at 0.29 eV. By the forces that set off that motion, the phonons' mean energy is 20 meV, and so the Huang–Rhys factor is 8.2. That makes the band 0.14 eV wide at half its height in the cold, and 0.22 eV at 300 K. The two states' parabolas cross 0.13 eV up, which is the classical barrier to capture without light. Any error in HSE06's gap passes into these energies. Stiff modes rule the phonons' mean energy, so the Huang–Rhys factor is a lower bound. In our tests in GaN, this method's emission peaks were 0.15 to 0.9 eV too low.", "The spin isn't settled, since with two unpaired electrons the charge of 0 lies only about 0.11 eV higher than with none. Not every starting structure settled in the search for a distortion that traps an electron at a charge of +2, so a lower state at a charge of +1 may have been missed.", "At a charge of −1 and −2, where it isn't stable, the last carriers may be the band's own, which only so small a cell holds near the defect. The level (+2/+1) lies inside r²SCAN's own valence band, and would leave the gap if it moved with that edge to HSE06's. The charge +1 is stable by only 0.04 eV, which is within this method's error, so it may not be stable at all. Each charge's spin was chosen at a k-point that splits degenerate levels, and in PBEsol unless another came close there, so a higher one may be the true one."]}, "run_times": {"this_property": ["Our DFT code, r²SCAN single point, 2 runs (10 atoms): 8 s (4×4×4 k-mesh) and 12 s (200 k-points) on 4 vCPUs (AMD EPYC).", "Our DFT code, r²SCAN single point with band energies (10 atoms, 100 k-points, bands at 112 k-points): 9 s on 16 vCPUs (AMD EPYC).", "Our DFT code, r²SCAN single point with band energies (10 atoms, 100 k-points, bands at 13 k-points): 15 s on 4 vCPUs (AMD EPYC).", "Our DFT code, HSE06 single point with band energies (10 atoms, 81 k-points, bands at 2 k-points): 77 s on 16 vCPUs (AMD EPYC).", "Our DFT code, HSE06 single point (10 atoms, 81 k-points): 57 s on 16 vCPUs (AMD EPYC).", "Our DFT code, r²SCAN single point with band energies (10 atoms, 98 k-points, bands at 4 k-points): 6 s on 4 vCPUs (AMD EPYC).", "Our DFT code, r²SCAN DFPT permittivity and Born charges with their ground state (10 atoms, 50 k-points): 2.4 min on 16 vCPUs (AMD EPYC).", "Our DFT code, r²SCAN DFPT Γ-point phonons with their ground state (10 atoms, 50 k-points): 8.3 min on 16 vCPUs (AMD EPYC).", "pydefect, finite-size charge corrections, 16 runs: 2 to 3 s each on 4 vCPUs (AMD EPYC), summing to 39 s.", "Its runs, timed or not, include those on the perfect crystal, and any on an element, but not those behind its hull of competing phases."]}}